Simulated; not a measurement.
{"formula": "TiCo3P2", "space_group": "C2/m", "property": "relaxed structure and formation energy", "method": {"name": "r²SCAN", "program": "dft", "known_error": "On magnetic metals in our tests, it missed measured formation enthalpies by 0.08 eV per atom and volumes by 2% on average. Its competing phases and elements may have used any of our builds. Put on one zero, their energies agreed within 0.13 meV per atom in nine of ten, but about one magnetic run in fifty ended in another state."}, "notes": ["The hull is built from a list of measured and predicted phases of these elements, in the same method. Most of those were relaxed by a learned potential and then loosely by DFT, which in a few left the potential's cell as it was.", "In our tests the cohesive energies of 22 transition metals missed by 0.4 eV per atom on average, and a compound carries its elements' errors in proportion.", "The states at the Fermi level are averaged over about 0.1 eV.", "A label such as Ti1 counts that element's sites, in the structure's order.", "The formation energy is relative to ω-Ti (lower in r²SCAN than its usual form), ferromagnetic fcc Co (lower in r²SCAN than its usual form) and black P (measured enthalpies usually start from red P or else from white P, which lies higher).", "Our list of phases has no other structure of this formula, so none was compared.", "r²SCAN puts the magnetic metals Cr, Fe and Co too low in energy beside many of their compounds, so one that has been made can seem unstable, most of all where that element is among its competing phases. In our tests, the formation energies of CoSb, Co₂P, Zr₂Co, HfCo₂, FeGe, FeSi and Cr₃Si lay about 0.1 to 0.2 eV per atom above measured ones, but those of Pt's alloys with Cr or Fe (CrPt₃, FePt, FePt₃ and Fe₃Pt) lay about as far below.", "r²SCAN can give a metal moments that are too large, or that the real one lacks, and can choose the wrong order."], "caution": "Some of these results are doubtful; see the notes after them.", "values": {"formation_energy_eV_per_atom": -0.71, "energy_above_hull_meV_per_atom": 87, "cohesive_energy_eV_per_atom": 4.98, "band_gap_eV": 0.0, "states_at_fermi_level_per_eV_per_atom": 0.34, "unenhanced_sommerfeld_coefficient_mJ_per_K2_per_mol_of_atoms": 0.81, "density_g_per_cm3": 6.88, "volume_Å3_per_atom": 11.54, "magnetic_order": "antiferromagnetic", "kind_of_order_is_decided_in_this_method": false, "net_moment_μB_per_formula_unit": 0.0, "dimensions_of_bonding": 3, "is_polar": false, "nearest_neighbours_Å": {"Co–P": 2.09, "Ti–P": 2.61, "Ti–Co": 2.63}, "neighbours": {"Ti1": "6 Co (4 at 2.63 and 2 at 2.75 Å) and 6 P (2 at 2.72 and 4 at 2.76 Å) [TiP₆ octahedron, angles 78 to 102°]", "Ti2": "6 P (2 at 2.61, 2 at 2.63 and 2 at 2.89 Å), 11 Co at 2.66 to 3.29 Å and 2 Ti at 3.49 Å [TiP₆ trigonal prism]", "Co1": "4 P (2 at 2.15 and 2 at 2.36 Å), 4 Co at 2.45 Å and 4 Ti at 2.85 Å", "Co2": "4 P (2 at 2.17 and 2 at 2.32 Å), 5 Co (2 at 2.45, 1 at 2.47 and 2 at 2.51 Å) and 3 Ti (1 at 2.66, 1 at 2.75 and 1 at 3.00 Å)", "Co3": "4 P (1 at 2.09, 1 at 2.16 and 2 at 2.24 Å), 5 Co (1 at 2.47 and 4 at 2.56 Å) and 3 Ti (2 at 2.81 and 1 at 3.01 Å) [CoP₄ tetrahedron, angles 102 to 117°]", "Co4": "4 P (1 at 2.11, 1 at 2.17 and 2 at 2.24 Å), 3 Co (1 at 2.49 and 2 at 2.59 Å) and 2 Ti at 2.91 Å [CoP₄ tetrahedron, angles 102 to 114°]", "Co5": "4 P (1 at 2.17, 2 at 2.29 and 1 at 2.30 Å), 5 Co (1 at 2.49, 2 at 2.51 and 2 at 2.56 Å) and 2 Ti at 2.63 Å", "P1": "6 Co at 2.16 to 2.29 Å and 3 Ti (1 at 2.72 and 2 at 2.89 Å)", "P2": "7 Co at 2.09 to 2.32 Å and 2 Ti at 2.61 Å", "P3": "5 Co at 2.11 to 2.36 Å and 4 Ti (2 at 2.63 and 2 at 2.76 Å)"}, "lowest_mixture_of_other_formulas": [{"formula": "Ti2Co12P7", "space_group": "P-6", "share_of_atoms": 0.7, "formation_energy_eV_per_atom": -0.654, "structure_is_from": "the Materials Project"}, {"formula": "TiCoP", "space_group": "Pnma", "share_of_atoms": 0.3, "formation_energy_eV_per_atom": -1.132, "structure_is_from": "the Materials Project"}], "energy_above_that_mixture_meV_per_atom": 87}, "structure": {"cell": {"a": 14.393, "b": 3.487, "c": 8.688, "beta": 107.73}, "sites": [["Ti", "2a", 0, 0, 0], ["Ti", "4i", 0.1488, 0, 0.6843], ["Co", "2d", 0, 0.5, 0.5], ["Co", "4i", 0.0382, 0, 0.3302], ["Co", "4i", 0.2173, 0, 0.3892], ["Co", "4i", 0.3199, 0, 0.0359], ["Co", "4i", 0.3872, 0, 0.8035], ["P", "4i", 0.197, 0, 0.1321], ["P", "4i", 0.3607, 0, 0.5438], ["P", "4i", 0.457, 0, 0.2149]], "relaxed_in": "r²SCAN", "before_relaxation": {"source": "a guess, made by putting other elements into a known structure and scaling its cell", "space_group": "C2/m", "cell": {"a": 14.372, "b": 3.565, "c": 8.727, "beta": 107.14}, "sites": [["Ti", "2a", 0, 0, 0], ["Ti", "4i", 0.1543, 0, 0.6981], ["Co", "2d", 0, 0.5, 0.5], ["Co", "4i", 0.0502, 0, 0.3399], ["Co", "4i", 0.2195, 0, 0.393], ["Co", "4i", 0.3223, 0, 0.0349], ["Co", "4i", 0.3722, 0, 0.7919], ["P", "4i", 0.1996, 0, 0.1288], ["P", "4i", 0.359, 0, 0.5514], ["P", "4i", 0.4721, 0, 0.2298]]}}, "notes_on_the_results": {"notes": ["DFT reaches this structure both by itself and after a learned potential has taken the relaxation's first steps. No distortion of lower symmetry was looked for, except any that an order of spins or orbitals brings, so the crystal may be unstable against one.", "Through its 6 P, Ti1 shares edges with 4 Ti and 10 Co, and corners with 8 Ti (Ti–P–Ti 140 to 156°) and 12 Co. Through its 6 P, Ti2 shares faces with 2 Ti, edges with 1 Ti and 11 Co, and corners with 4 Ti (Ti–P–Ti 140 to 156°) and 14 Co. Through its 4 P, each Co shares edges with 3 to 5 Ti and 3 to 7 Co, and corners with 3 to 6 Ti and 6 to 13 Co (Co–P–Co 99 to 142°).", "The magnetic order is undecided, since the lowest states are too close to rank with confidence."]}, "run_times": {"relaxation_and_ground_state": ["The learned potential PET-OMat, first guess at the structure, which DFT may not use (18 atoms): 9 s on 4 vCPUs (Intel Xeon).", "r²SCAN single point (18 atoms, 60 k-points, spin-polarised): 25 s on 4 vCPUs (AMD EPYC).", "r²SCAN single point, 47 runs: from 14 s (18 atoms, 225 k-points, spin-polarised, light settings) to 3.0 min (36 atoms, 144 k-points, spin-polarised, light settings) on 16 vCPUs, summing to 46 min.", "r²SCAN relaxation, 3 runs (spin-polarised): from 22 s (18 atoms, 81 k-points, 6 steps) to 3.0 min (36 atoms, 300 k-points, 5 steps) on 16 vCPUs (AMD EPYC), summing to 4.0 min.", "r²SCAN single point, with its SCF unconverged (18 atoms, 60 k-points, spin-polarised): 2.8 min on 4 vCPUs (AMD EPYC).", "r²SCAN single point, 4 runs (spin-polarised): from 96 s (18 atoms, 60 k-points) to 27 min (36 atoms, 144 k-points, light settings) on 16 vCPUs, summing to 40 min.", "r²SCAN single point with band energies (36 atoms, 300 k-points, bands at 177 k-points, spin-polarised): 4.5 min on 16 vCPUs (Intel Xeon).", "Together these used 25 vCPU-hours."]}}